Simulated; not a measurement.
{"formula": "CsAuBr3", "space_group": "I4/mmm", "property": "Seebeck coefficient against doping and temperature", "of": {"carriers": "electrons"}, "method": {"name": "Boltzmann equation at a constant relaxation time, on HSE06's bands with spin–orbit coupling, as our own script fitted them to its levels and r²SCAN's", "program": "The DFT code and BoltzTraP2 26.3.1", "known_error": "In our tests on 16 doped crystals with gaps under 1 eV in r²SCAN, it missed 66 measured coefficients by 20 μV/K in the median, and nine in ten by under 70."}, "notes": ["BoltzTraP2 interpolated the bands from 461 k-points that symmetry leaves distinct, and misses further points near the edges by about 1 meV.", "Each mass is that of one parabolic band with as many electrons and the same conductivity or Seebeck coefficient. Those are of the electrons alone, and count the undoped crystal's own among them.", "While one sign of carrier conducts, the coefficient depends on how the relaxation time changes with energy, and not on its length. The second set of values has scattering in proportion to the density of states, which in doped crystals missed measurements by more, nearly always falling short, and sometimes had the wrong sign.", "The highest power factor is sought among the dopings of 10¹⁷ to 10²¹ per cm³ that give the coefficient the carriers' own sign, and leave the Fermi level within 0.5 eV of the gap.", "Doping only moves the Fermi level in the static crystal's bands, which is crude at 10²¹ per cm³. Phonon drag and polarons are left out, and whether the crystal can be so doped or so heated isn't calculated."], "caution": "Some of these results are doubtful; see the notes after them.", "structure": {"cell": {"a": 7.677, "c": 11.26}, "sites": [["Cs", "4d", 0, 0.5, 0.25], ["Au", "2a", 0, 0, 0], ["Au", "2b", 0, 0, 0.5], ["Br", "4e", 0, 0, 0.2174], ["Br", "8h", 0.2704, 0.2704, 0]], "relaxed_in": "r²SCAN+rVV10", "starting_structure": "a calculated one from the Materials Project"}, "values": {"net_doping_per_cm3": [1e+18, 1e+19, 1e+20, 1e+21], "seebeck_coefficient_microvolt_per_K": {"300 K": [-505, -307, -116, -17], "600 K": [-560, -370, -175, -36], "900 K": [-172, -388, -213, -54]}, "seebeck_coefficient_with_scattering_by_density_of_states_microvolt_per_K": {"300 K": [-489, -292, -103, 6], "600 K": [-537, -350, -153, 4], "900 K": [-130, -359, -184, -9]}, "seebeck_coefficient_by_axis_microvolt_per_K": {"a": {"300 K": [-505, -307, -116, -16], "600 K": [-560, -370, -174, -35], "900 K": [-188, -389, -212, -53]}, "c": {"300 K": [-490, -301, -184, -79], "600 K": [21, -498, -328, -151], "900 K": [575, 106, -395, -185]}}, "conductivity_over_relaxation_time_1e18_per_ohm_m_s": {"300 K": [0.14, 1.4, 13, 70], "600 K": [0.13, 1.2, 12, 68], "900 K": [0.31, 1.1, 10, 64]}, "conductivity_over_relaxation_time_by_axis_1e18_per_ohm_m_s": {"a": {"300 K": [0.21, 2.1, 20, 100], "600 K": [0.19, 1.9, 17, 100], "900 K": [0.45, 1.7, 15, 96]}, "c": {"300 K": [0.00011, 0.001, 0.0091, 0.73], "600 K": [0.00027, 0.0016, 0.019, 0.89], "900 K": [0.019, 0.0066, 0.036, 1.1]}}, "undoped_seebeck_coefficient_microvolt_per_K": {"600 K": 1, "900 K": 3}, "undoped_seebeck_coefficient_with_scattering_by_density_of_states_microvolt_per_K": {"600 K": 130, "900 K": 33}, "undoped_seebeck_coefficient_by_axis_microvolt_per_K": {"a": {"600 K": -24, "900 K": -15}, "c": {"600 K": 770, "900 K": 565}}, "undoped_conductivity_over_relaxation_time_1e18_per_ohm_m_s": {"600 K": 0.018, "900 K": 0.29}, "undoped_conductivity_over_relaxation_time_by_axis_1e18_per_ohm_m_s": {"a": {"600 K": 0.025, "900 K": 0.42}, "c": {"600 K": 0.0017, "900 K": 0.027}}, "undoped_carriers_of_each_sign_per_cm3": {"600 K": 6.9e+16, "900 K": 1.3e+18}, "fermi_level_above_the_conduction_band_bottom_eV": {"300 K": [-0.1, -0.04, 0.05, 0.34], "600 K": [-0.24, -0.12, 0.02, 0.33], "900 K": [-0.35, -0.22, -0.02, 0.31]}, "conductivity_mass_in_electron_masses": {"300 K": [0.2, 0.2, 0.21, 0.4], "600 K": [0.23, 0.23, 0.24, 0.42], "900 K": [0.26, 0.26, 0.27, 0.44]}, "seebeck_mass_in_electron_masses": {"300 K": [1.1, 1.1, 0.93, 0.55], "600 K": [0.89, 0.89, 0.83, 0.59], "900 K": [0.8, 0.8, 0.77, 0.61]}, "highest_power_factor_over_relaxation_time_1e10_W_per_m_K2_s": {"300 K": 20, "600 K": 36, "900 K": 48}, "doping_at_that_power_factor_per_cm3": {"300 K": 5e+19, "600 K": 1e+20, "900 K": 2e+20}, "seebeck_coefficient_at_that_power_factor_microvolt_per_K": {"300 K": -171, "600 K": -175, "900 K": -178}, "gap_of_these_bands_eV": 0.72}, "ground_state": {"method": "r²SCAN+rVV10", "program": "dft", "energy_above_hull_meV_per_atom": 0, "magnetic_order": "none"}, "notes_on_the_results": {"notes": ["The bands are r²SCAN's, corrected by a fit to HSE06's own levels at 35 k-points. Near the edges the fit misses a point that is left out of it by about 5 meV, on average.", "The bands have a gap of 0.72 eV, against a gap of 0.41 eV in r²SCAN with spin–orbit coupling.", "Within 0.3 eV of their bottom, the conduction bands have minima at the zone-boundary point k = (0.5, 0, 0.5) (2 valleys). Here k is in the reciprocal axes of the conventional cell. Valleys with a barrier of under 15 meV between them count as one.", "The undoped crystal's own electrons and holes change the coefficient by 10 μV/K or more up to 10¹⁹ per cm³ at 900 K, and the second set's often at heavier doping and lower temperature too. Those values hang on the gap, and on giving electrons and holes the same relaxation time.", "The undoped values hang on the gap, and the coefficient above all on the assumption that electrons and holes have the same relaxation time. At 600 K they hold only for a perfect crystal, since a real one's defects can outnumber so few carriers. At 300 K the gap is too wide for the sums to give them.", "The values without an axis are for grains of all orientations side by side. It can conduct under 5% as well along c as it does at best, so the coefficient there is of little use, and a few carriers of the other sign can set it.", "The remaining notes are on the crystal's structure and ground state.", "In r²SCAN+rVV10, a gap as narrow as this crystal's is often half the real one, or less."]}, "run_times": {"this_property": ["r²SCAN single point, 2 runs (10 atoms): 5 s (3×3×3 k-mesh) and 8 s (5×5×5 k-mesh) on 4 vCPUs (AMD EPYC).", "r²SCAN single point with band energies, 4 runs (10 atoms, 75 k-points): from 7 s (bands at 11 k-points) to 13 s (bands at 60 k-points) on 4 vCPUs (AMD EPYC), summing to 41 s.", "r²SCAN+SOC single point with band energies, 9 runs (10 atoms, 75 k-points): from 9 s (bands at 6 k-points) to 40 s (bands at 105 k-points) on 16 vCPUs (AMD EPYC), summing to 3.6 min.", "Gaussian-process model of a hybrid's correction to the bands, 3 runs: 1 to 2 s each on 4 vCPUs (AMD EPYC), summing to 5 s.", "HSE06+SOC single point with band energies, 2 runs (10 atoms, 16 k-points, light settings): 74 s (bands at 12 k-points) and 1.7 min (bands at 18 k-points) on 16 vCPUs (AMD EPYC).", "BoltzTraP2, band interpolation and Boltzmann transport (10 atoms, 3 bands, 461 irreducible k-points): 9 s on 4 vCPUs (AMD EPYC).", "BoltzTraP2, band interpolation and search for valleys (10 atoms, 3 bands, 461 irreducible k-points): 9 s on 4 vCPUs (AMD EPYC).", "Together these used 1.8 vCPU-hours."]}}